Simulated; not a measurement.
{"formula": "Hf2ZrPt4Sb4", "space_group": "I-42m", "property": "Seebeck coefficient against doping and temperature", "of": {"carriers": "holes"}, "method": {"name": "Boltzmann equation at a constant relaxation time, on r²SCAN's bands with spin–orbit coupling", "program": "The DFT code and BoltzTraP2 26.3.1", "known_error": "In our only tests with gaps over 1 eV in r²SCAN, on three oxides and TiCoSb, whose gaps reach 2.2 eV, it fell short of all 14 measured coefficients, typically by a third."}, "notes": ["BoltzTraP2 interpolated the bands from 205 k-points that symmetry leaves distinct, and misses further points near the edges by about 2 meV.", "In an intermetallic compound of a transition metal, HSE06 can make the gap far too wide.", "Each mass is that of one parabolic band with as many holes and the same conductivity or Seebeck coefficient. Those are of the holes alone, and count the undoped crystal's own among them.", "The values without an axis are for grains of all orientations side by side.", "While one sign of carrier conducts, the coefficient depends on how the relaxation time changes with energy, and not on its length. The second set of values has scattering in proportion to the density of states, which in doped crystals missed measurements by more, nearly always falling short, and sometimes had the wrong sign.", "Doping only moves the Fermi level in the static crystal's bands, which is crude at 10²¹ per cm³. Phonon drag and polarons are left out, and whether the crystal can be so doped or so heated isn't calculated.", "The remaining notes are on the crystal's structure and ground state.", "The gap in r²SCAN is typically 20 to 30% too narrow, by our tests.", "With spin–orbit coupling a gap in r²SCAN is usually too narrow, so it needn't be nearer the real one than the gap without."], "caution": "Some of these results are doubtful; see the notes after them.", "values": {"net_doping_per_cm3": [1e+18, 1e+19, 1e+20, 1e+21], "seebeck_coefficient_microvolt_per_K": {"300 K": [510, 318, 160, 58], "600 K": [643, 446, 259, 104], "900 K": [663, 509, 315, 138]}, "seebeck_coefficient_with_scattering_by_density_of_states_microvolt_per_K": {"300 K": [413, 224, 84, 18], "600 K": [536, 340, 162, 37], "900 K": [573, 411, 221, 64]}, "seebeck_coefficient_by_axis_microvolt_per_K": {"a": {"300 K": [516, 324, 164, 57], "600 K": [649, 451, 263, 101], "900 K": [667, 510, 315, 134]}, "c": {"300 K": [498, 307, 150, 59], "600 K": [631, 434, 249, 111], "900 K": [654, 507, 315, 148]}}, "conductivity_over_relaxation_time_1e18_per_ohm_m_s": {"300 K": [0.035, 0.35, 3.4, 31], "600 K": [0.033, 0.33, 3.2, 28], "900 K": [0.03, 0.28, 2.8, 23]}, "conductivity_over_relaxation_time_by_axis_1e18_per_ohm_m_s": {"a": {"300 K": [0.035, 0.35, 3.5, 35], "600 K": [0.034, 0.34, 3.4, 30], "900 K": [0.032, 0.3, 3.0, 25]}, "c": {"300 K": [0.035, 0.35, 3.2, 24], "600 K": [0.03, 0.29, 2.8, 22], "900 K": [0.026, 0.25, 2.4, 20]}}, "undoped_seebeck_coefficient_microvolt_per_K": {"600 K": 81, "900 K": 17}, "undoped_seebeck_coefficient_with_scattering_by_density_of_states_microvolt_per_K": {"600 K": 52, "900 K": 62}, "undoped_seebeck_coefficient_by_axis_microvolt_per_K": {"a": {"600 K": 134, "900 K": 50}, "c": {"600 K": -26, "900 K": -53}}, "undoped_conductivity_over_relaxation_time_1e18_per_ohm_m_s": {"600 K": 0.00011, "900 K": 0.0091}, "undoped_conductivity_over_relaxation_time_by_axis_1e18_per_ohm_m_s": {"a": {"600 K": 0.00011, "900 K": 0.0093}, "c": {"600 K": 0.0001, "900 K": 0.0086}}, "undoped_carriers_of_each_sign_per_cm3": {"600 K": 1700000000000000.0, "900 K": 1.7e+17}, "fermi_level_below_the_valence_band_top_eV": {"300 K": [-0.08, -0.02, 0.07, 0.23], "600 K": [-0.23, -0.11, 0.02, 0.21], "900 K": [-0.42, -0.24, -0.06, 0.17]}, "conductivity_mass_in_electron_masses": {"300 K": [0.81, 0.81, 0.83, 0.9], "600 K": [0.86, 0.86, 0.88, 1.0], "900 K": [1.0, 1.0, 1.0, 1.2]}, "seebeck_mass_in_electron_masses": {"300 K": [1.1, 1.2, 1.4, 2.0], "600 K": [1.6, 1.6, 1.7, 1.9], "900 K": [1.7, 1.8, 1.8, 1.8]}, "highest_power_factor_over_relaxation_time_1e10_W_per_m_K2_s": {"300 K": 13, "600 K": 33, "900 K": 46}, "doping_at_that_power_factor_per_cm3": {"300 K": 5e+20, "600 K": 5e+20, "900 K": 7e+20}, "seebeck_coefficient_at_that_power_factor_microvolt_per_K": {"300 K": 90, "600 K": 142, "900 K": 166}, "with_a_coefficient_of_at_least_100_microvolt_per_K": {"highest_power_factor_over_relaxation_time_1e10_W_per_m_K2_s": {"300 K": 13}, "doping_at_that_power_factor_per_cm3": {"300 K": 4e+20}, "seebeck_coefficient_at_that_power_factor_microvolt_per_K": {"300 K": 101}}, "gap_of_these_bands_eV": 1.12}, "structure": {"cell": {"a": 6.371, "c": 12.482}, "sites": [["Hf", "4d", 0, 0.5, 0.25], ["Zr", "2a", 0, 0, 0], ["Pt", "8i", 0.2358, 0.2358, 0.1321], ["Sb", "4c", 0, 0.5, 0], ["Sb", "4e", 0, 0, 0.2662]], "relaxed_in": "r²SCAN", "starting_structure": "a calculated one from the Open Quantum Materials Database"}, "ground_state": {"method": "r²SCAN", "program": "dft", "energy_above_hull_meV_per_atom": 0, "magnetic_order": "none"}, "notes_on_the_results": {"notes": ["The undoped crystal's own electrons and holes change the coefficient by 10 μV/K or more up to 10¹⁸ per cm³ at 900 K, and the second set's often at heavier doping and lower temperature too. Those values hang on the gap, and on giving electrons and holes the same relaxation time. HSE06 gives these bands a gap of 1.33 eV.", "The bands have a gap of 1.12 eV, against a gap of 1.27 eV without spin–orbit coupling.", "Within 0.3 eV of their top, the valence bands have maxima at Γ (one valley), at Γ (one valley, 0.06 eV lower) and at the zone-boundary point k = (0.5, 0.5, 0) (2 valleys, 0.14 eV lower). Here k is in the reciprocal axes of the conventional cell. Valleys with a barrier of under 15 meV between them count as one.", "The undoped values hang on the gap, and the coefficient above all on the assumption that electrons and holes have the same relaxation time. At 600 K they hold only for a perfect crystal, since a real one's defects can outnumber so few carriers. At 600 K the coefficient can be tens of μV/K off, since the sums count no state over 18 kT from the Fermi level. At 300 K the gap is too wide for the sums to give them.", "The highest power factor is sought among the dopings of 10¹⁷ to 10²¹ per cm³ that give the coefficient the carriers' own sign, and leave the Fermi level within 0.5 eV of the gap. At 300 K its coefficient is under 100 μV/K in size, so the carriers' own conduction of heat would leave a poor thermoelectric."]}, "run_times": {"this_property": ["r²SCAN+SOC single point with band energies, 3 runs (11 atoms, 36 k-points): from 20 s (bands at 20 k-points) to 70 s (bands at 110 k-points) on 16 vCPUs (AMD EPYC), summing to 2.6 min.", "BoltzTraP2, band interpolation and Boltzmann transport (11 atoms, 24 bands, 205 irreducible k-points): 7 s on 4 vCPUs (Intel Xeon).", "BoltzTraP2, band interpolation and search for valleys (11 atoms, 24 bands, 205 irreducible k-points): 3 s on 4 vCPUs (Intel Xeon).", "Together these used 43 vCPU-minutes."]}}